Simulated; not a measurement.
{"material": "amorphous SiO₂/largely crystalline HfO₂ with an oxide layer of 75% B and 25% Ga", "family": "dipole layers between amorphous silica and largely crystalline hafnia", "design": {"dopant": "B", "codopant": "Ga", "share": 25}, "added_cations_1e14_per_cm2": {"B": 5.44, "Ga": 1.81}, "method": "Learned potentials made this structure. NEP89 quenched the two films, and PET-MAD relaxed them, and then, with every mass set to 25 u, melted the middle of the stack at 5000 K, held it at 3200 K for 4.5 ps, cooled it to 1400 K in 9 ps and then to 100 K, and relaxed it. r²SCAN at 500 eV (PAW, Γ point, dipole correction) then relaxed it for up to 12 steps, towards 0.12 eV/Å. Atoms tagged 0 stayed where the potentials put them, and those tagged 2 moved as one body. The undoped stacks' and crystalline oxides' values were calculated beforehand in the DFT code, with the same PAW files. A threshold shift is the vacuum step of a blank, which is the same stack with a layer of HfO₂, less this stack's.", "check_against_measurements": "This method missed its check: for six elements, differences between mean shifts were 0.32 V off, where 0.25 was allowed and predicting no change gives 0.44. That supports a large change's direction, and not its size. The other quantities are unchecked. No measured shift was compared for B. No measured shift was compared for Ga.", "limits": "There is no silicon channel, gate metal or fixed charge, and the layer was put at the interface by hand. The potentials have no explicit long-range electrostatics. PET-MAD's energies favour large dipoles more than r²SCAN's do, so it probably exaggerates differences between layers. The slab's free faces can set its gap. The melt's height is fixed by an assumed volume for each oxide, which the added thickness mostly repeats.", "note": "This is one small glass. Its step scatters from glass to glass by 0.6 to 1.2 V, depending on the layer, so only the mean of many is a prediction. A state's shares are as the DFT code divides it among the atoms, and another division would give other shares.", "zero_of_the_shifts": "The blank only adds HfO₂ to HfO₂, which should shift nothing, yet its vacuum step lies 0.26 ± 0.05 V from that of the stack with no layer, for an unknown cause. So the zero of these shifts is unsure by about that much, and those from the blank were mostly more negative than the measured ones.", "threshold_shift_of_all_cells_V": {"mean": 0.026, "standard_error": 0.08, "cells": 128, "mean_from_the_stack_with_no_layer": 0.29}, "r2SCAN": {"vacuum_step_hafnia_less_silica_eV": -1.203, "slab_gap_eV": 4.498, "highest_filled_state_shares": {"O": 0.94, "Si": 0.0, "Hf": 0.03, "B": 0.01, "Ga": 0.02}, "lowest_empty_state_shares": {"O": 0.4, "Si": 0.0, "Hf": 0.6, "B": 0.0, "Ga": 0.0}, "threshold_shift_V": -0.341, "largest_force_left_eV_per_angstrom": 0.102, "dopants": {"B": {"effective_coordination_number": 2.78, "oxygen_bond_angstrom": 1.349, "share_of_its_oxygens_on_Si": 0.53, "share_of_its_oxygens_on_Hf": 0.33}, "Ga": {"effective_coordination_number": 3.76, "oxygen_bond_angstrom": 1.842, "share_of_its_oxygens_on_Si": 0.25, "share_of_its_oxygens_on_Hf": 0.75}}, "Si_O_Si_bridges": 43, "oxygens_on_one_Si": 10, "O_O_bonds": 0}, "structure_from_the_learned_potentials": {"cell_angstrom": [10.5, 10.5, 29.0], "elements": "O Si Si Si O O O Si O O O O O O O Si O O Si Si O O Si O O Si O O Si O Si O Si O Si O O O Si O O O O O Si Si O O O Si O O O O Si O O Si O O O O O Si O Si O Si Si Si O O O O O Hf O Hf O O Hf Hf Hf Hf Hf O O O Hf O O O O Hf O Hf O O O O O O O O O O O O O Hf O Hf Hf O Hf Hf O O O O Hf Hf O O O Hf O O Hf O Hf Hf Hf O O O Hf O O O O Hf O O O B O Ga O O O B O O B B B O O O O B O Ga", "tags": "11101010011010101100010010001110100001111110111101101010100001010011101011112111111121212122222122121222122212212221111121112221112222112212212111111111111111111111", "positions_angstrom": [[0.91, 7.981, 13.302], [6.734, 9.837, 10.587], [1.423, 8.711, 14.672], [6.634, 8.382, 7.719], [6.388, 1.924, 12.999], [3.826, 2.789, 9.034], [8.318, 10.24, 10.702], [9.465, 2.589, 8.487], [0.504, 2.255, 8.023], [10.389, 5.2, 13.141], [4.111, 8.606, 10.48], [0.215, 10.23, 7.981], [6.422, 8.893, 11.881], [9.564, 5.928, 6.3], [5.769, 0.614, 10.771], [0.152, 10.073, 6.345], [0.354, 2.574, 12.352], [6.782, 4.064, 11.695], [8.408, 1.641, 6.05], [4.251, 2.934, 7.495], [5.741, 6.997, 7.721], [4.391, 0.336, 13.133], [5.97, 5.375, 7.642], [7.142, 5.053, 6.578], [6.299, 6.487, 11.078], [5.689, 0.572, 6.312], [8.088, 7.968, 7.176], [10.138, 7.206, 8.61], [0.661, 2.495, 10.792], [0.571, 3.101, 14.752], [5.97, 4.984, 10.641], [8.391, 1.663, 7.685], [3.503, 3.388, 10.489], [6.766, 9.087, 9.162], [2.854, 0.858, 6.358], [1.548, 0.157, 5.686], [4.211, 0.313, 5.642], [1.242, 1.066, 10.211], [0.57, 7.561, 9.934], [7.08, 6.854, 13.615], [4.346, 4.767, 10.686], [0.104, 8.934, 10.666], [1.881, 3.578, 10.573], [4.683, 4.481, 7.195], [0.985, 6.39, 12.832], [3.661, 0.486, 14.557], [8.637, 7.685, 11.632], [9.673, 2.645, 10.1], [3.076, 2.492, 6.433], [7.044, 3.404, 13.179], [2.168, 5.88, 13.903], [6.43, 4.784, 9.078], [0.935, 6.513, 11.178], [9.149, 4.119, 8.091], [7.083, 7.44, 12.086], [2.651, 0.53, 7.968], [2.768, 9.614, 14.676], [9.586, 7.378, 7.077], [9.504, 0.503, 5.652], [8.792, 3.213, 5.652], [6.974, 1.133, 5.462], [4.061, 2.388, 11.625], [6.045, 9.573, 6.807], [5.17, 1.313, 12.11], [5.433, 1.809, 7.349], [8.686, 4.574, 6.597], [9.286, 9.857, 13.024], [9.262, 9.216, 11.531], [10.22, 3.592, 13.442], [1.196, 0.878, 8.602], [8.845, 8.141, 14.579], [10.424, 8.464, 6.18], [8.309, 2.665, 19.844], [3.106, 2.55, 17.93], [1.396, 2.625, 19.922], [8.389, 6.511, 18.085], [10.124, 1.225, 21.723], [3.136, 3.855, 19.464], [4.906, 7.876, 19.853], [6.75, 5.157, 17.658], [4.787, 1.197, 18.136], [10.092, 4.008, 19.372], [10.13, 9.124, 19.374], [6.634, 9.208, 19.362], [6.624, 5.004, 23.112], [1.553, 5.094, 19.247], [4.875, 8.956, 23.476], [4.85, 2.567, 19.878], [4.875, 7.588, 22.006], [2.064, 5.329, 16.346], [3.119, 3.754, 21.526], [6.624, 6.472, 21.717], [10.127, 3.753, 21.529], [10.123, 5.002, 23.114], [3.122, 1.224, 21.72], [8.316, 1.42, 18.051], [4.871, 3.707, 23.476], [1.376, 8.953, 23.478], [3.045, 0.01, 17.894], [10.123, 6.472, 21.721], [8.197, 1.373, 16.101], [1.376, 3.706, 23.488], [1.373, 0.895, 23.538], [8.374, 0.899, 23.537], [4.872, 6.236, 16.086], [8.37, 6.151, 23.535], [6.631, 3.751, 21.528], [4.875, 0.897, 23.53], [4.726, 5.078, 19.232], [4.874, 2.338, 22.005], [6.631, 9.001, 21.523], [1.427, 1.326, 18.331], [1.373, 7.587, 22.003], [1.372, 6.149, 23.535], [8.374, 7.59, 22.004], [1.246, 6.551, 17.84], [10.126, 2.463, 18.096], [10.077, 7.797, 17.823], [1.624, 7.438, 15.687], [1.321, 7.815, 19.795], [10.124, 10.25, 23.109], [3.097, 9.095, 19.398], [1.298, 10.352, 19.698], [6.672, 7.78, 17.925], [3.125, 6.473, 21.721], [6.626, 10.253, 23.108], [10.126, 9.002, 21.522], [10.358, 10.438, 17.566], [6.606, 3.927, 19.364], [8.407, 7.831, 19.83], [1.373, 2.34, 22.012], [8.376, 2.342, 22.01], [3.123, 10.249, 23.107], [8.379, 3.707, 23.487], [4.893, 10.356, 19.615], [8.42, 10.344, 19.367], [3.123, 5.002, 23.112], [6.627, 1.224, 21.718], [6.302, 4.068, 14.431], [4.875, 6.15, 23.538], [8.377, 8.956, 23.479], [4.97, 6.658, 17.981], [3.123, 9.001, 21.521], [3.127, 7.561, 17.998], [7.273, 9.864, 14.38], [2.041, 6.119, 15.27], [7.935, 6.332, 15.767], [6.358, 5.286, 15.722], [0.276, 9.668, 15.31], [4.81, 0.758, 15.728], [1.025, 1.272, 16.147], [3.12, 8.234, 9.875], [8.635, 3.339, 13.498], [6.472, 10.472, 17.617], [7.966, 7.124, 14.662], [0.3, 0.084, 16.282], [1.424, 2.094, 15.058], [6.511, 2.477, 17.975], [2.045, 7.85, 9.241], [8.324, 5.151, 19.617], [2.617, 1.776, 14.502], [8.466, 9.362, 14.027], [10.031, 5.298, 17.776], [6.704, 0.429, 15.695]]}, "structure_after_r2SCAN": {"cell_angstrom": [10.5, 10.5, 29.0], "elements": "O Si Si Si O O O Si O O O O O O O Si O O Si Si O O Si O O Si O O Si O Si O Si O Si O O O Si O O O O O Si Si O O O Si O O O O Si O O Si O O O O O Si O Si O Si Si Si O O O O O Hf O Hf O O Hf Hf Hf Hf Hf O O O Hf O O O O Hf O Hf O O O O O O O O O O O O O Hf O Hf Hf O Hf Hf O O O O Hf Hf O O O Hf O O Hf O Hf Hf Hf O O O Hf O O O O Hf O O O B O Ga O O O B O O B B B O O O O B O Ga", "tags": "11101010011010101100010010001110100001111110111101101010100001010011101011112111111121212122222122121222122212212221111121112221112222112212212111111111111111111111", "positions_angstrom": [[0.759, 7.928, 13.145], [6.63, 9.891, 10.538], [1.22, 8.652, 14.522], [6.634, 8.382, 7.719], [6.269, 1.847, 12.96], [3.826, 2.789, 9.034], [8.209, 10.309, 10.71], [9.465, 2.589, 8.487], [0.504, 2.255, 8.023], [10.232, 5.182, 12.972], [4.181, 8.937, 9.985], [0.215, 10.23, 7.981], [6.251, 8.938, 11.812], [9.564, 5.928, 6.3], [5.677, 0.684, 10.676], [0.152, 10.073, 6.345], [0.245, 2.537, 12.327], [6.628, 4.039, 11.647], [8.408, 1.641, 6.05], [4.251, 2.934, 7.495], [5.741, 6.997, 7.721], [4.185, 0.303, 12.954], [5.97, 5.375, 7.642], [7.142, 5.053, 6.578], [6.135, 6.517, 10.973], [5.689, 0.572, 6.312], [8.088, 7.968, 7.176], [10.138, 7.206, 8.61], [0.611, 2.468, 10.783], [0.42, 3.167, 14.67], [5.865, 4.992, 10.596], [8.391, 1.663, 7.685], [3.424, 3.419, 10.453], [6.766, 9.087, 9.162], [2.854, 0.858, 6.358], [1.548, 0.157, 5.686], [4.211, 0.313, 5.642], [1.224, 1.047, 10.215], [0.539, 7.608, 9.909], [6.871, 6.825, 13.469], [4.238, 4.814, 10.608], [-0.001, 8.947, 10.649], [1.802, 3.57, 10.54], [4.683, 4.481, 7.195], [0.863, 6.34, 12.71], [3.414, 0.445, 14.36], [8.463, 7.717, 11.519], [9.629, 2.608, 10.092], [3.076, 2.492, 6.433], [6.887, 3.353, 13.116], [2.024, 5.817, 13.782], [6.43, 4.784, 9.078], [0.897, 6.489, 11.066], [9.149, 4.119, 8.091], [6.909, 7.476, 11.971], [2.651, 0.53, 7.968], [2.555, 9.562, 14.489], [9.586, 7.378, 7.077], [9.504, 0.503, 5.652], [8.792, 3.213, 5.652], [6.974, 1.133, 5.462], [3.976, 2.455, 11.616], [6.045, 9.573, 6.807], [5.041, 1.314, 12.025], [5.433, 1.809, 7.349], [8.686, 4.574, 6.597], [9.14, 9.816, 12.995], [9.133, 9.228, 11.481], [10.061, 3.596, 13.352], [1.196, 0.878, 8.602], [8.762, 7.943, 14.379], [10.424, 8.464, 6.18], [7.949, 2.632, 19.576], [2.755, 2.522, 17.666], [1.046, 2.594, 19.665], [8.046, 6.485, 17.845], [9.757, 1.194, 21.457], [2.778, 3.832, 19.199], [4.56, 7.85, 19.592], [6.368, 5.154, 17.438], [4.451, 1.178, 17.875], [9.741, 3.982, 19.118], [9.769, 9.102, 19.118], [6.293, 9.181, 19.105], [6.257, 4.974, 22.846], [1.187, 5.065, 19.039], [4.509, 8.926, 23.21], [4.486, 2.539, 19.612], [4.509, 7.558, 21.74], [1.863, 5.282, 16.234], [2.753, 3.723, 21.26], [6.257, 6.441, 21.451], [9.761, 3.723, 21.263], [9.757, 4.972, 22.848], [2.755, 1.194, 21.454], [7.977, 1.4, 17.804], [4.504, 3.676, 23.21], [1.01, 8.922, 23.212], [2.7, -0.014, 17.635], [9.756, 6.442, 21.455], [7.88, 1.402, 15.85], [1.009, 3.675, 23.222], [1.006, 0.865, 23.272], [8.007, 0.868, 23.271], [4.548, 6.277, 15.812], [8.004, 6.12, 23.269], [6.264, 3.721, 21.262], [4.508, 0.866, 23.264], [4.352, 5.056, 18.968], [4.508, 2.307, 21.739], [6.265, 8.97, 21.257], [1.084, 1.305, 18.094], [1.007, 7.557, 21.737], [1.006, 6.119, 23.27], [8.008, 7.559, 21.738], [0.898, 6.537, 17.65], [9.787, 2.448, 17.843], [9.725, 7.781, 17.569], [1.393, 7.376, 15.524], [0.957, 7.777, 19.532], [9.757, 10.219, 22.843], [2.755, 9.085, 19.14], [0.946, 10.319, 19.442], [6.32, 7.764, 17.67], [2.759, 6.443, 21.455], [6.26, 10.222, 22.842], [9.759, 8.971, 21.256], [9.986, 10.43, 17.325], [6.239, 3.898, 19.108], [8.049, 7.804, 19.572], [1.006, 2.31, 21.746], [8.009, 2.311, 21.744], [2.756, 10.218, 22.842], [8.012, 3.677, 23.221], [4.548, 10.331, 19.346], [8.078, 10.322, 19.131], [2.756, 4.971, 22.846], [6.261, 1.193, 21.452], [6.071, 4.01, 14.317], [4.509, 6.119, 23.272], [8.011, 8.925, 23.213], [4.615, 6.649, 17.73], [2.756, 8.97, 21.255], [2.784, 7.557, 17.772], [7.162, 9.627, 14.416], [1.868, 6.06, 15.149], [7.654, 6.271, 15.615], [6.024, 5.298, 15.52], [0.059, 9.578, 15.154], [4.553, 0.717, 15.522], [0.715, 1.228, 15.919], [3.121, 8.467, 9.623], [8.48, 3.339, 13.422], [6.175, 10.461, 17.389], [7.779, 7.028, 14.499], [0.003, 0.042, 16.07], [1.198, 2.081, 14.901], [6.158, 2.467, 17.714], [1.989, 7.979, 9.215], [7.967, 5.113, 19.363], [2.376, 1.732, 14.332], [8.362, 9.215, 13.972], [9.697, 5.281, 17.538], [6.443, 0.382, 15.468]]}, "run_times": ["melt and quench of 2 cells with the learned potential PET-MAD, 64 runs (164 atoms): 2,203 to 5,410 s each on 4 vCPUs (AMD EPYC, Intel Xeon).", "r²SCAN relaxation, 128 runs (164 atoms): 99 to 746 s each on 16 vCPUs (AMD EPYC, Intel Xeon).", "HSE06 single point, 4 runs (164 atoms): 382 to 985 s each on 16 vCPUs (AMD EPYC, Intel Xeon)."]}